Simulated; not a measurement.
{"formula": "Bi2NiTiO6", "space_group": "R3", "property": "relaxed structure and formation energy", "method": {"name": "r²SCAN+U (U = 2.4 eV on Ni and 1.4 eV on Ti)", "program": "dft", "known_error": "On oxides and halides with a U in our tests, it missed measured formation enthalpies by 0.03 eV per atom and volumes by 1% on average. Its competing phases and elements may have used one too. Put on one zero, their energies agreed within 0.13 meV per atom in nine of ten, but about one magnetic run in fifty ended in another state."}, "notes": ["A learned potential took the relaxation's first steps, and DFT finished it. No distortion of lower symmetry was looked for, except any that an order of spins or orbitals brings, so the crystal may be unstable against one.", "The values with spin–orbit coupling rest on a further run, with no atom moved and the spins started along c. All the others leave it out. In our tests on four compounds of Pb, formation energies lay 0.12 eV per atom below measured enthalpies on average without the coupling, and 0.03 below with it.", "The hull is built from a list of measured and predicted phases of these elements, in the same method. Most of those were relaxed by a learned potential and then loosely by DFT, which in a few left the potential's cell as it was.", "The energies of the metals with a U, and of O₂, F₂ and Cl₂, each have a shift that is fitted to measured formation enthalpies.", "A label such as Bi1 counts that element's sites, in the structure's order.", "The formation energy is relative to rhombohedral Bi, Ni's fitted energy, Ti's fitted energy and O₂'s fitted energy.", "Our list of phases has no other structure of this formula, so none was compared.", "Its gap is called direct or indirect in the zone of the magnetic cell, which is twice as large as the crystal's primitive cell and folds its bands.", "In our tests on oxides of divalent Mn or Ni, the gap in r²SCAN with a U was mostly too narrow, by up to 1.8 eV.", "With spin–orbit coupling a gap in r²SCAN+U is usually too narrow, so it needn't be nearer the real one than the gap without.", "r²SCAN+U can choose the wrong magnetic order, or give one to a crystal that really has none."], "structure": {"cell": {"a": 5.577, "c": 13.894}, "sites": [["Bi", "3a", 0, 0, 0], ["Bi", "3a", 0, 0, 0.4938], ["Ni", "3a", 0, 0, 0.716], ["Ti", "3a", 0, 0, 0.2193], ["O", "9b", 0.1025, 0.3621, 0.7847], ["O", "9b", 0.1065, 0.768, 0.2828]], "relaxed_in": "r²SCAN+U (U = 2.4 eV on Ni and 1.4 eV on Ti)", "before_relaxation": {"source": "a calculated one from the Alexandria database", "space_group": "R3", "cell": {"a": 5.615, "c": 14.061}, "sites": [["Bi", "3a", 0, 0, 0], ["Bi", "3a", 0, 0, 0.4932], ["Ni", "3a", 0, 0, 0.7162], ["Ti", "3a", 0, 0, 0.2199], ["O", "9b", 0.0967, 0.361, 0.7851], ["O", "9b", 0.0998, 0.7636, 0.2831]]}}, "values": {"formation_energy_eV_per_atom": -1.92, "energy_above_hull_meV_per_atom": 27, "band_gap_eV": 2.97, "gap_is_direct": false, "least_direct_gap_eV": 3.02, "density_g_per_cm3": 8.26, "volume_Å3_per_atom": 12.48, "magnetic_order": "antiferromagnetic", "kind_of_order_is_decided_in_this_method": true, "net_moment_μB_per_formula_unit": 0.0, "formation_energy_with_spin_orbit_eV_per_atom": -1.824, "band_gap_with_spin_orbit_eV": 2.68, "dimensions_of_bonding": 3, "is_polar": true, "nearest_neighbours_Å": {"Ti–O": 1.89, "Ni–O": 2.04, "Bi–O": 2.25}, "neighbours": {"Bi1": "6 O (3 at 2.25 and 3 at 2.54 Å)", "Bi2": "6 O (3 at 2.35 and 3 at 2.43 Å)", "Ni": "6 O (3 at 2.04 and 3 at 2.14 Å) [NiO₆ octahedron, angles 82 to 100°]", "Ti": "6 O (3 at 1.89 and 3 at 2.08 Å) [TiO₆ octahedron, uneven bonds, angles 79 to 100°]", "O1": "1 Ni at 2.04 Å, 1 Ti at 2.08 Å and 2 Bi at 2.25 and 2.43 Å", "O2": "1 Ti at 1.89 Å, 1 Ni at 2.14 Å and 2 Bi at 2.35 and 2.54 Å"}, "shortest_distances_of_other_pairs_Å": {"Bi–Ti": 3.05, "Bi–Ni": 3.09, "Bi–Bi": 3.92, "Ni–Ti": 3.94}, "lowest_mixture_of_other_formulas": [{"formula": "Bi4Ti3O12", "space_group": "Aea2", "share_of_atoms": 0.594, "formation_energy_eV_per_atom": -2.321, "structure_is_from": "the Materials Project"}, {"formula": "Bi12TiO20", "space_group": "I23", "share_of_atoms": 0.206, "formation_energy_eV_per_atom": -1.561, "structure_is_from": "the Materials Project"}, {"formula": "NiO", "space_group": "Fm-3m", "share_of_atoms": 0.2, "formation_energy_eV_per_atom": -1.234, "structure_is_from": "the Materials Project"}], "energy_above_that_mixture_meV_per_atom": 27}, "notes_on_the_results": {"notes": ["Through its 6 O, Bi1 shares a face with 1 Ti, edges with 3 Ni, and corners with 6 Bi (Bi–O–Bi 110 to 114°) and 3 Ti. Through its 6 O, Bi2 shares a face with 1 Ni, edges with 3 Ti, and corners with 6 Bi (Bi–O–Bi 110 to 114°) and 3 Ni. Through its 6 O, Ni shares a face with 1 Bi, edges with 3 Bi, and corners with 3 Bi and 6 Ti. Through its 6 O, Ti shares a face with 1 Bi, edges with 3 Bi, and corners with 3 Bi and 6 Ni.", "Occupations of the d shells' natural orbitals, out of 1 for each spin, with U = 2.4 eV on Ni and 1.4 eV on Ti: Ni, majority 1.00 × 3, 0.99 × 2 and minority 1.00 × 2, 0.99, 0.14 × 2; Ti, 0.29 × 2, 0.17 × 3 in both spins."]}, "run_times": {"relaxation_and_ground_state": ["The learned potential PET-OMat, first guess at the structure, which DFT may not use (10 atoms): 13 s on 4 vCPUs (AMD EPYC).", "r²SCAN+U single point, 4 runs: from 7 s (10 atoms, 4×4×4 k-mesh, light settings) to 14 s (20 atoms, 32 k-points, spin-polarised, light settings) on 4 vCPUs (AMD EPYC), summing to 39 s.", "r²SCAN+U single point, 5 runs (spin-polarised): from 10 s (20 atoms, 32 k-points, light settings) to 18 s (20 atoms, 196 k-points) on 16 vCPUs (AMD EPYC), summing to 68 s.", "r²SCAN+U relaxation (10 atoms, 4×4×4 k-mesh, spin-polarised, 8 steps): 29 s on 4 vCPUs (AMD EPYC).", "r²SCAN+U single point with band energies, 3 runs (20 atoms, 196 k-points, spin-polarised): from 23 s (bands at 18 k-points) to 29 s (bands at 15 k-points) on 16 vCPUs (AMD EPYC), summing to 81 s.", "r²SCAN+U single point with band energies (20 atoms, 32 k-points, bands at 9 k-points, spin-polarised): 21 s on 4 vCPUs (AMD EPYC).", "r²SCAN+U+SOC single point with band energies, 2 runs (20 atoms, 32 k-points): 73 s (bands at 9 k-points) and 11 min (with a search for the band edges over many further k-points) on 16 vCPUs (AMD EPYC).", "Together these used 4.0 vCPU-hours."]}}